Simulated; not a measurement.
{"formula": "CoH4C6O3", "space_group": "P-1", "property": "relaxed structure and formation energy", "method": {"name": "r²SCAN+rVV10", "program": "dft", "known_error": "On molecular and organic crystals with hydrogen in our tests, none with a Hubbard U, it put 14 formation energies 0.1 eV per atom below their measured enthalpies, and made volumes 5% too small, on average. Its competing phases and elements may have used any of our builds. Put on one zero, their energies agreed within 0.13 meV per atom in nine of ten, but about one magnetic run in fifty ended in another state."}, "notes": ["The hull is built from a list of measured and predicted phases of these elements, in the same method. Most of those were relaxed by a learned potential and then loosely by DFT, which in a few left the potential's cell as it was.", "In our tests the cohesive energies of 22 transition metals missed by 0.4 eV per atom on average, and a compound carries its elements' errors in proportion.", "The formation energy leaves out zero-point energy, which matters with so much hydrogen.", "The cohesive energy is relative to free atoms, and not to free molecules.", "An organic compound can lie far above the hull and still keep, since its bonds change only over high barriers.", "A label such as H1 counts that element's sites, in the structure's order.", "Our list of phases has no other structure of this formula, so none was compared.", "In a crystal of molecules, the gap in r²SCAN+rVV10 was typically 35 to 45% narrower than by G₀W₀ in our tests."], "values": {"formation_energy_eV_per_atom": -0.321, "energy_above_hull_meV_per_atom": 313, "cohesive_energy_eV_per_atom": 5.26, "band_gap_eV": 2.99, "gap_is_direct": false, "least_direct_gap_eV": 3.02, "density_g_per_cm3": 1.91, "volume_Å3_per_atom": 11.38, "magnetic_order": "none", "dimensions_of_bonding": 0, "is_polar": false, "nearest_neighbours_Å": {"H–C": 1.08, "C–O": 1.15, "C–C": 1.42, "Co–C": 1.75}, "neighbours": {"Co": "6 C (3 at 1.75 to 1.78 and 3 at 2.01 to 2.08 Å)", "H1, H2, H3 and H4": "1 C at 1.08 Å", "C1 and C5": "2 H at 1.08 Å (115° apart), 1 C at 1.42 Å and 1 Co at 2.06 to 2.08 Å (C–C–Co 67 to 68°)", "C2, C4 and C6": "1 O at 1.15 Å and 1 Co at 1.75 to 1.78 Å (O–C–Co 175 to 178°)", "C3": "3 C (2 at 1.42 and 1 at 1.48 Å) and 1 Co at 2.01 Å", "O1, O2 and O3": "1 C at 1.15 Å"}, "lowest_mixture_of_other_formulas": [{"formula": "H2O", "space_group": "R-3", "share_of_atoms": 0.429, "formation_energy_eV_per_atom": -1.067, "structure_is_from": "the Materials Project"}, {"formula": "C", "share_of_atoms": 0.429}, {"formula": "Co3O4", "space_group": "Fd-3m", "share_of_atoms": 0.125, "formation_energy_eV_per_atom": -1.409, "structure_is_from": "the Materials Project"}, {"formula": "Co", "share_of_atoms": 0.018}], "energy_above_that_mixture_meV_per_atom": 313}, "measured": ["Measured at 150 K: a = 6.640 Å, b = 6.705 Å, c = 8.146 Å, α = 88.36°, β = 78.80° and γ = 76.28° (Aguirre-Etcheverry et al., Organometallics, 2010; COD 4066747). The relaxed volume is 7.8% smaller. In the measured cell, the relaxed fractional coordinates put every atom but H within 0.15 Å of its measured place, and every H within 0.23 Å. A measured place of H is often rough, above all where it was found with X-rays, which hardly see H and put it too near the atom that it is bonded to.", "Measured: volume 12.34 Å³/atom (150 K, diffraction)."], "structure": {"cell": {"a": 6.437, "b": 6.473, "c": 7.994, "alpha": 88.74, "beta": 78.67, "gamma": 77.42}, "sites": [["Co", "2i", 0.1561, 0.2784, 0.2461], ["H", "2i", 0.1052, 0.6807, 0.1817], ["H", "2i", 0.1686, 0.3579, 0.7318], ["H", "2i", 0.3768, 0.3521, 0.4918], ["H", "2i", 0.4069, 0.5197, 0.3059], ["C", "2i", 0.0031, 0.5975, 0.27], ["C", "2i", 0.0697, 0.7974, 0.8051], ["C", "2i", 0.0744, 0.516, 0.4203], ["C", "2i", 0.246, 0.0533, 0.3594], ["C", "2i", 0.3031, 0.4378, 0.393], ["C", "2i", 0.3408, 0.2765, 0.0486], ["O", "2i", 0.2132, 0.8507, 0.8429], ["O", "2i", 0.3089, 0.9145, 0.4409], ["O", "2i", 0.4608, 0.2683, 0.921]], "relaxed_in": "r²SCAN+rVV10", "before_relaxation": {"source": "a measured one from the Crystallography Open Database", "space_group": "P-1", "cell": {"a": 6.64, "b": 6.705, "c": 8.146, "alpha": 88.36, "beta": 78.8, "gamma": 76.28}, "sites": [["Co", "2i", 0.1573, 0.2839, 0.2506], ["H", "2i", 0.089, 0.659, 0.198], ["H", "2i", 0.146, 0.37, 0.725], ["H", "2i", 0.359, 0.365, 0.482], ["H", "2i", 0.379, 0.52, 0.315], ["C", "2i", 0.0007, 0.5946, 0.2745], ["C", "2i", 0.0652, 0.7873, 0.8005], ["C", "2i", 0.0723, 0.5157, 0.4212], ["C", "2i", 0.2525, 0.0572, 0.3587], ["C", "2i", 0.2952, 0.4428, 0.3957], ["C", "2i", 0.34, 0.2795, 0.0523], ["O", "2i", 0.2062, 0.8336, 0.8364], ["O", "2i", 0.3157, 0.9173, 0.4334], ["O", "2i", 0.454, 0.273, 0.9276]]}}, "notes_on_the_results": {"notes": ["DFT reaches this structure both by itself and after a learned potential has taken the relaxation's first steps. No distortion of lower symmetry was looked for, except any that an order of spins or orbitals brings, so the crystal may be unstable against one.", "Its volume ends 8% smaller than in the measured structure from which it began. The calculation leaves out thermal and zero-point expansion.", "The strongest bonds, judged by their lengths, form separate Co₂H₈C₁₂O₆ groups, and the shortest contact between those is H–O at 2.39 Å. Between atoms other than H it is O–O at 3.06 Å.", "The formation energy is relative to ferromagnetic fcc Co (lower in r²SCAN+rVV10 than its usual form), H₂ molecules, graphite and O₂ molecules.", "No moments survive from a start with parallel spins.", "The band gap is indirect, from Γ to the zone-boundary point k = (0.5, 0, 0). The least direct gap lies at the zone-boundary point k = (0.5, 0, 0). Here k is in the reciprocal axes of the conventional cell."]}, "run_times": {"relaxation_and_ground_state": ["The learned potential PET-OMat, first guess at the structure, which DFT may not use (28 atoms): 16 s on 4 vCPUs (Intel Xeon).", "r²SCAN+rVV10 single point, 4 runs (28 atoms, spin-polarised): from 11 s (32 k-points) to 14 s (36 k-points) on 16 vCPUs (AMD EPYC), summing to 48 s.", "r²SCAN+rVV10 relaxation, 5 runs (28 atoms): from 8 s (36 k-points, 2 steps) to 32 s (32 k-points, 15 steps) on 16 vCPUs (AMD EPYC), summing to 96 s.", "r²SCAN+rVV10 single point with band energies, 3 runs (28 atoms, 36 k-points): from 7 s (bands at 30 k-points) to 11 s (bands at 112 k-points) on 16 vCPUs (AMD EPYC), summing to 27 s.", "Together these used 47 vCPU-minutes."]}}